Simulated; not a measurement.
{"material": "amorphous SiO₂/largely crystalline HfO₂ with an oxide layer of 50% Pr and 50% Ti, at 3.6×10¹⁴ cations/cm²", "family": "thinner and thicker dipole layers between amorphous silica and largely crystalline hafnia", "design": {"dopant": "Pr", "codopant": "Ti", "share": 50, "cations": 4}, "added_cations_1e14_per_cm2": {"Pr": 1.81, "Ti": 1.81}, "method": "Learned potentials made this structure. NEP89 quenched the two films, and PET-MAD relaxed them, and then, with every mass set to 25 u, melted the middle of the stack at 5000 K, held it at 3200 K for 4.5 ps, cooled it to 1400 K in 9 ps and then to 100 K, and relaxed it. r²SCAN in our DFT code at 500 eV (PAW, Γ point, dipole correction) then relaxed it for up to 12 steps, towards 0.12 eV/Å. Atoms tagged 0 stayed where the potentials put them, and those tagged 2 moved as one body. The undoped stacks' and crystalline oxides' values were calculated beforehand in our DFT code, with the same PAW files. A threshold shift is the vacuum step of a blank, which is the same stack with a layer of HfO₂, less this stack's. The learned potential is poor for open 4f shells, so it melted La in place of Pr, and only the DFT relaxation tells the two apart. There Pr is trivalent, with its 4f electrons held in the core, so their levels are left out of the gap. The blank's layer has as many cations as this one. What HSE06 adds to the blank is taken from a blank with eight. No cell was tested for whether bonds still join the silica to the hafnia.", "check_against_measurements": "At this dose the method failed its check. With La, Al and Y, mean shifts from the blank were 0.165 V off, where predicting no shift gives 0.166, though the three came out in the measured order. From the stack with no layer, which wasn't the check's zero, they were 0.05 V off. The measured values were interpolated or scaled from other doses, and the other elements and quantities are unchecked at this one. No measured shift was compared for Pr. Measured with Ti alone, in other stacks: about +0.25 V for 1 nm of its oxide (Maeng et al., Applied Physics Letters 96, 082905, 2010).", "limits": "There is no silicon channel, gate metal or fixed charge, and the layer was put at the interface by hand. The potentials have no explicit long-range electrostatics. PET-MAD's energies favour large dipoles more than r²SCAN's do, so it probably exaggerates differences between layers. The slab's free faces can set its gap. The melt's height is fixed by an assumed volume for each oxide, which the added thickness mostly repeats.", "note": "This is one small glass. Its step scatters from glass to glass by 0.6 to 1.2 V, depending on the layer, so only the mean of many is a prediction. A state's shares are as our DFT code divides it among the atoms, and another division would give other shares.", "caution": "Some of these results are doubtful; see the notes after them.", "zero_of_the_shifts": "The blank only adds HfO₂ to HfO₂, which should shift nothing, yet its vacuum step lies 0.21 ± 0.05 V from that of the stack with no layer, for an unknown cause. So the zero of these shifts is unsure by about that much, and those from the blank were mostly more negative than the measured ones.", "threshold_shift_of_all_cells_V": {"mean": -0.266, "standard_error": 0.067, "cells": 128, "mean_from_the_stack_with_no_layer": -0.053}, "r2SCAN": {"vacuum_step_hafnia_less_silica_eV": -2.077, "slab_gap_eV": 3.079, "highest_filled_state_shares": {"Si": 0.03, "O": 0.96, "Hf": 0.0, "Pr": 0.0, "Ti": 0.0}, "lowest_empty_state_shares": {"Si": 0.0, "O": 0.19, "Hf": 0.05, "Pr": 0.0, "Ti": 0.76}, "threshold_shift_V": 1.01, "largest_force_left_eV_per_angstrom": 0.053, "dopants": {"Pr": {"effective_coordination_number": 4.07, "oxygen_bond_angstrom": 2.336, "share_of_its_oxygens_on_Si": 0.5, "share_of_its_oxygens_on_Hf": 0.5}, "Ti": {"effective_coordination_number": 4.52, "oxygen_bond_angstrom": 1.882, "share_of_its_oxygens_on_Si": 0.4, "share_of_its_oxygens_on_Hf": 0.8}}, "Si_O_Si_bridges": 39, "oxygens_on_one_Si": 18, "O_O_bonds": 0}, "structure_from_the_learned_potentials": {"cell_angstrom": [10.5, 10.5, 28.0], "elements": "Si Si Si O O Si O Si O O O O O Si O Si O Si O O O Si O O Si O O O O O Si Si Si O Si Si O Si O O O O Si O Si O O O O O Si Si O O O Si Si O O O Si O O Si O O O O O O O O Hf O O O Hf O O O O O O O O O O O Hf Hf O O O O Hf O Hf Hf Hf Hf Hf O O O O Hf O Hf O Hf Hf O O O O Hf O O Hf O Hf Hf Hf O O Hf Hf O Hf Hf O O O O Hf O O O O O O O O O O Pr O O O O Pr O O Ti Ti", "tags": "10000010011110101010001000001111110011000001101000111111111011110110100012221221221222211111122111212121121212221121112221122111221221211122122111111111111", "positions_angstrom": [[3.388, 5.188, 11.444], [4.351, 6.326, 8.917], [2.448, 8.462, 8.068], [2.838, 4.144, 6.228], [7.627, 9.33, 5.37], [5.653, 1.527, 7.818], [5.101, 0.807, 9.132], [7.677, 0.293, 6.065], [6.146, 0.677, 6.498], [0.629, 5.88, 10.2], [8.916, 4.066, 15.395], [3.911, 6.366, 10.465], [3.364, 5.791, 17.083], [7.079, 5.138, 6.17], [0.086, 9.15, 14.578], [1.261, 4.443, 6.478], [0.118, 3.252, 10.315], [0.442, 7.311, 6.419], [4.71, 9.163, 10.663], [1.574, 8.473, 6.685], [0.241, 3.421, 5.677], [9.214, 2.897, 5.993], [6.718, 3.007, 11.233], [8.537, 1.519, 5.334], [8.112, 7.9, 6.0], [5.745, 7.101, 8.759], [7.882, 7.853, 7.621], [10.353, 6.924, 7.87], [7.776, 6.478, 10.116], [0.644, 1.093, 11.846], [0.222, 7.302, 9.435], [7.765, 1.723, 11.243], [5.914, 3.544, 12.54], [9.683, 8.009, 10.449], [7.291, 6.694, 8.61], [4.309, 4.074, 6.907], [7.0, 0.434, 11.756], [6.465, 0.71, 15.294], [3.362, 9.729, 8.416], [4.557, 2.524, 7.219], [8.149, 4.062, 5.609], [8.451, 0.153, 7.482], [8.473, 1.536, 8.351], [8.916, 2.299, 12.238], [4.037, 10.284, 9.776], [7.405, 5.312, 7.762], [1.45, 8.329, 9.346], [3.285, 7.091, 7.982], [7.002, 2.208, 8.421], [9.685, 7.836, 5.566], [3.928, 4.421, 17.828], [8.564, 7.196, 11.352], [7.736, 8.015, 12.449], [2.532, 4.188, 10.446], [0.114, 0.932, 19.064], [7.457, 3.492, 15.027], [2.222, 0.803, 12.095], [8.706, 1.335, 9.931], [6.927, 9.769, 14.758], [4.376, 4.826, 8.341], [10.433, 2.547, 11.794], [4.721, 4.556, 12.09], [4.809, 0.741, 15.148], [1.098, 4.367, 9.698], [0.984, 4.418, 8.098], [2.938, 0.576, 10.671], [2.525, 10.127, 13.194], [9.368, 2.627, 7.591], [5.257, 2.352, 13.377], [7.318, 6.586, 5.436], [1.026, 5.926, 5.84], [5.529, 4.662, 5.981], [1.556, 9.642, 18.546], [3.914, 6.314, 20.844], [6.402, 1.067, 22.603], [3.914, 9.813, 20.845], [3.554, 2.423, 14.442], [6.444, 6.314, 20.646], [1.197, 6.31, 20.667], [6.33, 1.031, 16.917], [6.401, 4.565, 22.6], [3.602, 1.06, 22.663], [2.398, 1.209, 15.606], [8.841, 8.061, 22.666], [1.156, 4.56, 22.623], [6.402, 8.07, 22.596], [9.171, 2.807, 20.851], [9.307, 6.013, 12.161], [6.878, 10.017, 18.493], [2.166, 5.95, 15.19], [2.922, 9.61, 16.92], [0.136, 4.626, 19.016], [6.891, 4.234, 13.684], [6.443, 9.82, 20.642], [2.453, 6.311, 22.246], [0.507, 10.095, 16.925], [1.539, 6.269, 18.615], [6.576, 2.796, 18.273], [10.289, 1.058, 21.146], [9.53, 0.888, 17.361], [7.694, 9.812, 22.231], [2.929, 7.842, 18.619], [1.198, 9.812, 20.665], [7.248, 8.118, 18.975], [0.782, 5.835, 16.79], [2.453, 2.809, 22.246], [8.468, 6.475, 16.991], [10.286, 4.558, 21.149], [4.092, 2.969, 17.13], [7.694, 6.311, 22.233], [2.453, 9.811, 22.247], [9.171, 9.809, 20.849], [5.596, 6.975, 17.063], [0.412, 6.216, 14.275], [6.446, 2.81, 20.643], [1.353, 2.684, 18.636], [8.033, 1.407, 18.661], [0.367, 7.972, 18.965], [7.694, 2.808, 22.232], [3.601, 8.061, 22.662], [5.032, 4.563, 21.127], [1.855, 9.778, 15.082], [6.963, 6.319, 18.34], [1.198, 2.805, 20.664], [3.917, 2.812, 20.847], [9.488, 4.737, 17.165], [4.132, 0.779, 17.212], [2.635, 4.315, 18.837], [5.032, 8.065, 21.125], [5.034, 1.063, 21.126], [8.346, 9.793, 17.078], [1.157, 8.062, 22.623], [8.84, 4.558, 22.664], [10.472, 2.736, 17.163], [10.287, 8.061, 21.148], [7.936, 4.377, 18.505], [2.577, 1.075, 18.57], [3.03, 7.795, 15.338], [1.158, 1.062, 22.623], [8.844, 1.057, 22.665], [2.693, 2.199, 12.745], [9.171, 6.31, 20.854], [3.6, 4.562, 22.661], [5.292, 1.185, 19.023], [3.025, 4.27, 14.856], [8.739, 8.203, 15.136], [2.381, 5.812, 12.579], [6.562, 3.642, 16.384], [7.562, 1.836, 14.833], [5.266, 4.629, 18.784], [5.803, 9.339, 12.549], [5.127, 9.414, 17.674], [0.451, 3.712, 12.822], [0.455, 5.489, 12.646], [4.04, 7.909, 17.071]]}, "structure_after_r2SCAN": {"cell_angstrom": [10.5, 10.5, 28.0], "elements": "Si Si Si O O Si O Si O O O O O Si O Si O Si O O O Si O O Si O O O O O Si Si Si O Si Si O Si O O O O Si O Si O O O O O Si Si O O O Si Si O O O Si O O Si O O O O O O O O Hf O O O Hf O O O O O O O O O O O Hf Hf O O O O Hf O Hf Hf Hf Hf Hf O O O O Hf O Hf O Hf Hf O O O O Hf O O Hf O Hf Hf Hf O O Hf Hf O Hf Hf O O O O Hf O O O O O O O O O O Pr O O O O Pr O O Ti Ti", "tags": "10000010011110101010001000001111110011000001101000111111111011110110100012221221221222211111122111212121121212221121112221122111221221211122122111111111111", "positions_angstrom": [[3.518, 5.126, 11.431], [4.351, 6.326, 8.917], [2.448, 8.462, 8.068], [2.838, 4.144, 6.228], [7.627, 9.33, 5.37], [5.653, 1.527, 7.818], [5.161, 0.76, 9.117], [7.677, 0.293, 6.065], [6.146, 0.677, 6.498], [0.729, 5.831, 10.211], [9.263, 3.837, 15.25], [3.912, 6.356, 10.465], [3.84, 5.607, 16.895], [7.079, 5.138, 6.17], [0.463, 9.023, 14.41], [1.261, 4.443, 6.478], [0.247, 3.17, 10.309], [0.442, 7.311, 6.419], [4.757, 9.138, 10.662], [1.574, 8.473, 6.685], [0.241, 3.421, 5.677], [9.214, 2.897, 5.993], [6.866, 2.987, 11.196], [8.537, 1.519, 5.334], [8.112, 7.9, 6.0], [5.745, 7.101, 8.759], [7.882, 7.853, 7.621], [10.353, 6.924, 7.87], [7.771, 6.421, 10.111], [0.801, 1.027, 11.908], [0.27, 7.248, 9.432], [7.869, 1.676, 11.241], [6.117, 3.58, 12.504], [9.727, 7.899, 10.478], [7.291, 6.694, 8.61], [4.309, 4.074, 6.907], [7.082, 0.415, 11.788], [6.85, 0.573, 15.075], [3.362, 9.729, 8.416], [4.557, 2.524, 7.219], [8.149, 4.062, 5.609], [8.451, 0.153, 7.482], [8.473, 1.536, 8.351], [9.054, 2.227, 12.208], [4.094, 10.249, 9.758], [7.405, 5.312, 7.762], [1.465, 8.306, 9.355], [3.285, 7.091, 7.982], [7.002, 2.208, 8.421], [9.685, 7.836, 5.566], [4.406, 4.222, 17.607], [8.612, 7.057, 11.339], [7.818, 7.86, 12.469], [2.625, 4.136, 10.458], [0.666, 0.724, 18.848], [7.76, 3.382, 14.878], [2.399, 0.756, 12.061], [8.755, 1.282, 9.908], [7.323, 9.63, 14.585], [4.376, 4.826, 8.341], [10.573, 2.465, 11.792], [4.917, 4.589, 12.033], [5.192, 0.526, 14.934], [1.193, 4.314, 9.688], [0.984, 4.418, 8.098], [2.998, 0.597, 10.588], [2.846, 10.04, 13.066], [9.368, 2.627, 7.591], [5.476, 2.426, 13.39], [7.318, 6.586, 5.436], [1.026, 5.926, 5.84], [5.529, 4.662, 5.981], [2.106, 9.38, 18.364], [4.518, 6.072, 20.625], [7.005, 0.825, 22.384], [4.518, 9.571, 20.627], [3.803, 2.283, 14.42], [7.047, 6.072, 20.428], [1.8, 6.068, 20.448], [6.785, 0.865, 16.699], [7.004, 4.323, 22.382], [4.206, 0.818, 22.445], [2.759, 0.969, 15.545], [9.445, 7.819, 22.448], [1.76, 4.318, 22.405], [7.005, 7.828, 22.378], [9.774, 2.565, 20.633], [9.355, 5.845, 12.112], [7.376, 9.782, 18.239], [2.453, 5.832, 14.892], [3.422, 9.368, 16.725], [0.687, 4.384, 18.791], [7.166, 4.242, 13.607], [7.047, 9.579, 20.424], [3.057, 6.069, 22.028], [1.005, 9.798, 16.777], [2.089, 6.024, 18.394], [7.136, 2.563, 18.102], [10.892, 0.816, 20.928], [10.09, 0.656, 17.154], [8.298, 9.57, 22.012], [3.473, 7.621, 18.424], [1.802, 9.57, 20.447], [7.61, 7.861, 18.704], [1.247, 5.665, 16.594], [3.056, 2.567, 22.028], [8.943, 6.257, 16.744], [10.889, 4.316, 20.93], [4.367, 2.754, 16.894], [8.298, 6.069, 22.015], [3.056, 9.569, 22.028], [9.774, 9.567, 20.631], [6.086, 6.746, 16.732], [0.561, 6.138, 14.176], [7.049, 2.568, 20.425], [1.944, 2.452, 18.385], [8.574, 1.169, 18.415], [0.912, 7.729, 18.787], [8.297, 2.566, 22.014], [4.205, 7.819, 22.444], [5.636, 4.321, 20.909], [2.24, 9.555, 14.94], [7.428, 6.062, 18.026], [1.802, 2.563, 20.446], [4.52, 2.57, 20.629], [10.009, 4.519, 16.944], [4.608, 0.54, 17.026], [3.176, 4.123, 18.693], [5.635, 7.823, 20.906], [5.637, 0.821, 20.908], [8.842, 9.583, 16.847], [1.761, 7.82, 22.405], [9.444, 4.316, 22.446], [11.001, 2.511, 16.943], [10.89, 7.819, 20.93], [8.478, 4.152, 18.275], [3.126, 0.804, 18.436], [3.438, 7.604, 15.106], [1.761, 0.82, 22.405], [9.447, 0.815, 22.447], [2.906, 2.127, 12.728], [9.775, 6.068, 20.636], [4.204, 4.32, 22.443], [5.838, 0.955, 18.816], [3.183, 4.089, 14.799], [9.063, 8.024, 14.919], [2.549, 5.71, 12.629], [6.898, 3.513, 16.259], [7.828, 1.756, 14.572], [5.769, 4.379, 18.549], [5.926, 9.253, 12.539], [5.631, 9.195, 17.418], [0.605, 3.638, 12.809], [0.54, 5.401, 12.558], [4.523, 7.675, 16.83]]}, "notes_on_the_results": {"known_limit": "Where our DFT code holds a lanthanide's 4f shell in the core, it uses pslibrary's PAW files with an added f projector. That projector was set by agreement with VASP, so a repeat in VASP isn't wholly independent. "}, "run_times": ["melt and quench of 2 cells with the learned potential PET-MAD, 64 runs (155 atoms): 2,982 to 7,378 s each on 4 vCPUs (AMD EPYC, Intel Xeon).", "r²SCAN relaxation in our DFT code, 128 runs (155 atoms): 131 to 1,157 s each on 16 vCPUs (AMD EPYC, Intel Xeon).", "HSE06 single point in our DFT code, 4 runs (155 atoms): 582 to 663 s each on 16 vCPUs (AMD EPYC)."]}